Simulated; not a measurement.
{"formula": "Sc4SbTe4", "space_group": "C2/m", "property": "surface energy and work function", "of": {"face": "(0 0 1)", "termination": "Te, with Sc at 0.86 Å, Te at 1.74 Å and Sc at 2.66 Å beneath it as cut"}, "method": {"name": "r²SCAN+rVV10 on a slab", "program": "dft", "known_error": "In our r²SCAN tests, work functions were 0.2 eV too low on average and up to 0.7 (37 faces of 16 crystals), and five elements' mean surface energies within 21% of measurement; compounds' are untested."}, "notes": ["The surface stress is rough: in our test on one face of a metal, it went from 0.8 to 1.9 N/m with the mesh and the thickness.", "The cut breaks 7.1 Sc–Te (2.89 Å) bonds per nm², for the two new faces together.", "The slab is bare and stoichiometric. A learned potential (PET-OMat) chose its cut and starting positions, from which r²SCAN+rVV10 relaxed it. A reconstruction may have been missed, and no other thickness was tried.", "The values leave out spin–orbit coupling."], "structure": {"cell": {"a": 13.722, "b": 4.116, "c": 10.125, "beta": 120}, "sites": [["Sc", "4i", 0.1982, 0, 0.3042], ["Sc", "4i", 0.4022, 0, 0.0987], ["Sb", "2a", 0, 0, 0], ["Te", "4i", 0.1978, 0, 0.7967], ["Te", "4i", 0.4015, 0, 0.5982]], "relaxed_in": "r²SCAN+rVV10", "starting_structure": "a calculated one from the Alexandria database", "slab": {"atoms": 18, "thickness_A": 17.5, "surface_cell": {"a": 4.12, "b": 7.16, "gamma": 106.7}}}, "values": {"surface_energy_J_per_m2": 0.49, "work_function_eV": 4.35, "tensile_surface_stress_averaged_over_directions_N_per_m": 0.3, "outer_atoms_move_out_from_slab_middle_A": {"Te": 0.06}}, "ground_state": {"method": "r²SCAN+rVV10", "program": "dft", "energy_above_hull_meV_per_atom": 6, "magnetic_order": "none"}, "run_times": {"this_property": ["The learned potential PET-OMat, first guess at the structure, which DFT may not use (9 atoms): 10 s on 4 vCPUs (AMD EPYC).", "The learned potential PET-OMat, screening and relaxations of candidate slabs, 3 runs (at most 112 atoms): from 36 s (1 face) to 3.0 min (18 faces) on 16 vCPUs (AMD EPYC), summing to 4.2 min.", "r²SCAN+rVV10 relaxation in a fixed cell, 3 runs (cell with vacuum): from 20 s (18 atoms, 81 k-points, 4 steps) to 65 s (36 atoms, 16 k-points, 5 steps) on 16 vCPUs (AMD EPYC), summing to 2.2 min.", "r²SCAN+rVV10 single point, 4 runs: from 24 s (9 atoms, 828 k-points) to 54 s (36 atoms, 36 k-points, cell with vacuum) on 16 vCPUs (AMD EPYC), summing to 2.5 min.", "r²SCAN+rVV10 single point, 2 runs: 2.8 min (36 atoms, 42 k-points, cell with vacuum) and 3.6 min (9 atoms, 966 k-points) on 4 vCPUs (Intel Xeon 6975P-C).", "Together these used 2.8 vCPU-hours.", "These runs were for 3 cuts of its faces together."]}}